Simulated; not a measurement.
{"formula": "Hf2WO4(PO4)2", "space_group": "Pbcn", "property": "relaxed structure and formation energy", "method": {"name": "r²SCAN", "program": "dft", "known_error": "On oxides and halides in our tests, it missed measured formation enthalpies by 0.07 eV per atom and volumes by 1% on average. Its competing phases and elements may have used any of our builds. Put on one zero, their energies agreed within 0.13 meV per atom in nine of ten, but about one magnetic run in fifty ended in another state."}, "notes": ["A learned potential took the relaxation's first steps, and DFT finished it. No distortion of lower symmetry was looked for, except any that an order of spins or orbitals brings, so the crystal may be unstable against one.", "The values with spin–orbit coupling rest on a further run, with no atom moved. All the others leave it out.", "The hull is built from a list of measured and predicted phases of these elements, in the same method. Most of those were relaxed by a learned potential and then loosely by DFT, which in a few left the potential's cell as it was.", "In our tests the cohesive energies of 22 transition metals missed by 0.4 eV per atom on average, and a compound carries its elements' errors in proportion.", "A label such as O1 counts that element's sites, in the structure's order.", "The formation energy is relative to hcp Hf, bcc W, black P (measured enthalpies usually start from red P or else from white P, which lies higher) and O₂ molecules.", "Our list of phases has no other structure of this formula, so none was compared.", "In a wide-gap oxide of Ti, V, Nb, Ta, Mo or W, the gap in r²SCAN is typically 0 to 15% below the measured edge of absorption, by our tests."], "values": {"formation_energy_eV_per_atom": -2.93, "energy_above_hull_meV_per_atom": 0, "cohesive_energy_eV_per_atom": 6.55, "band_gap_eV": 4.33, "gap_is_direct": true, "least_direct_gap_eV": 4.33, "density_g_per_cm3": 4.99, "volume_Å3_per_atom": 15.55, "magnetic_order": "none", "formation_energy_with_spin_orbit_eV_per_atom": -2.926, "band_gap_with_spin_orbit_eV": 4.31, "least_direct_gap_with_spin_orbit_eV": 4.31, "dimensions_of_bonding": 3, "is_polar": false, "nearest_neighbours_Å": {"P–O": 1.52, "W–O": 1.77, "Hf–O": 2.01}, "neighbours": {"Hf": "6 O at 2.01 to 2.16 Å [HfO₆ octahedron, angles 81 to 98°]", "W": "4 O at 1.77 Å [WO₄ tetrahedron]", "P": "4 O (1 at 1.52, 2 at 1.53 and 1 at 1.54 Å)", "O1, O4, O5 and O6": "1 P at 1.52 to 1.54 Å and 1 Hf at 2.01 to 2.04 Å (P–O–Hf 145 to 176°)", "O2 and O3": "1 W at 1.77 Å and 1 Hf at 2.12 to 2.16 Å (W–O–Hf 150 to 169°)"}, "shortest_distances_of_other_pairs_Å": {"Hf–W": 3.79}, "lowest_mixture_of_other_formulas": [{"formula": "Hf2O(PO4)2", "space_group": "C2/m", "share_of_atoms": 0.765, "formation_energy_eV_per_atom": -3.12, "structure_is_from": "the Materials Project"}, {"formula": "WO3", "space_group": "Pbcn", "share_of_atoms": 0.235, "formation_energy_eV_per_atom": -2.313, "structure_is_from": "the Materials Project"}], "energy_above_that_mixture_meV_per_atom": 0}, "structure": {"cell": {"a": 12.321, "b": 9.174, "c": 9.354}, "sites": [["Hf", "8d", 0.1306, 0.226, 0.0484], ["W", "4c", 0, 0.5388, 0.25], ["P", "8d", 0.1436, 0.1169, 0.395], ["O", "8d", 0.0275, 0.17, 0.4165], ["O", "8d", 0.0706, 0.3492, 0.8732], ["O", "8d", 0.0943, 0.426, 0.1595], ["O", "8d", 0.152, 0.0458, 0.9291], ["O", "8d", 0.1772, 0.1414, 0.2387], ["O", "8d", 0.2192, 0.2012, 0.495]], "relaxed_in": "r²SCAN", "before_relaxation": {"source": "a guess, made by putting other elements into another crystal's structure, and relaxing or resizing it with learned potentials", "space_group": "Pbcn", "cell": {"a": 12.413, "b": 9.179, "c": 9.321}, "sites": [["Hf", "8d", 0.1293, 0.2262, 0.0459], ["W", "4c", 0, 0.5369, 0.25], ["P", "8d", 0.1433, 0.119, 0.3954], ["O", "8d", 0.0292, 0.1746, 0.4206], ["O", "8d", 0.0724, 0.3505, 0.8703], ["O", "8d", 0.0935, 0.4255, 0.1572], ["O", "8d", 0.1496, 0.0441, 0.9287], ["O", "8d", 0.1745, 0.1424, 0.2376], ["O", "8d", 0.2213, 0.2008, 0.4935]]}}, "notes_on_the_results": {"notes": ["Through its 6 O, Hf shares corners with 2 W and 4 P. Through its 4 O, W shares corners with 4 Hf. Through its 4 O, P shares corners with 4 Hf.", "The relaxed crystal is itself among the listed phases, one built by analogy with a form of Zr₂WP₂O₁₂.", "No moments survive from a start with parallel spins.", "The band gap is direct, at Γ. The conduction bands are as low at a point near k = (0, 0.33, 0), to within 0.01 eV. Here k is in the reciprocal axes of the conventional cell."]}, "run_times": {"relaxation_and_ground_state": ["The learned potential PET-MAD, first guess at the structure, which DFT may not use (68 atoms): 14 s on 4 vCPUs (Intel Xeon).", "r²SCAN single point, 2 runs (68 atoms): 15 s (8 k-points, spin-polarised) and 20 s (36 k-points) on 16 vCPUs (AMD EPYC).", "r²SCAN single point (68 atoms, 8 k-points): 27 s on 4 vCPUs (Intel Xeon).", "r²SCAN relaxation (68 atoms, 8 k-points, 5 steps): 16 s on 16 vCPUs (AMD EPYC).", "r²SCAN single point with band energies, 2 runs (68 atoms, 8 k-points): 13 s (bands at 11 k-points) and 45 s (bands at 48 k-points) on 16 vCPUs.", "r²SCAN+SOC single point with band energies (68 atoms, 8 k-points, bands at 13 k-points): 1.9 min on 16 vCPUs (Intel Xeon).", "Together these used 63 vCPU-minutes."]}}